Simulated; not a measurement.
{"title": "Selective deposition: binding and first reactions of MoF₆ [molybdenum hexafluoride] on amorphous Si₃N₄ with 4.3 F and 4.3 NH per nm²", "notation": "A star marks what is bound to the surface.", "series": [{"series": "Selective deposition: MoF₆ [molybdenum hexafluoride] on each surface", "what_changes": "the surface"}, {"series": "Selective deposition: each precursor on amorphous Si₃N₄ with 4.3 F and 4.3 NH per nm²", "what_changes": "the precursor"}], "method": {"slab": "The slab was cut from a glass that learned NEP potentials quenched from the melt, and that r²SCAN+rVV10 relaxed to zero stress. Its lower part is held, and the cut bonds there are capped with H. The learned PET-MAD-S 1.6 annealed both the glass and the slab's top, and r²SCAN+rVV10 then chose among several forms. For this record DFT relaxed all but the 39 held atoms of the slab's 95 (Si₃₁N₄₁H₁₈F₅), in a periodic cell of 10.73 by 10.87 Å at 87° (1.16 nm²) that is 27.5 Å high.", "dft": "Plane-wave PAW DFT in our DFT code, with a cutoff of 570 eV (around which the plane waves fade out), the Γ point alone, Gaussian smearing of 0.01 eV and a dipole correction. Each gas is one molecule in a box, at the same cutoff. Structures were converged on r²SCAN+rVV10's own forces, to 0.03 eV/Å unless a doubt says otherwise, by our optimiser, in which a learned potential only chooses the next point. Each energy is then a single point with a search for lower electronic states, magnetic ones included. The values in HSE06-D3(BJ), optB88-vdW and rev-vdW-DF2 are such single points on r²SCAN+rVV10's structures, and not those methods' own minima or saddles. VASP 6.6.1 repeated r²SCAN+rVV10's single points, with its own PAW datasets and a cutoff of 600 eV. ωB97M-V was run only where r²SCAN+rVV10 gives the slab a gap of over 1.2 eV in all the states concerned.", "search_for_poses": "Poses of the whole molecule were proposed by the learned potential PET-MAD-S 1.6.0 and another learned potential, from 240 starts and by brief heating. DFT relaxed 6 of the lowest. The bound state is the lowest that stayed whole, of those and of the reactions' own starts, and a lower one may exist.", "search_for_reactions": "The sorts of reaction were chosen by rule, from the molecule's groups and the face's sites. Each was searched with the potential PET-MAD (PET-MAD-S 1.6, learned from r²SCAN without spin), with D3(BJ) added, from many docked starts at a few sites of each kind and from the lowest poses, by climbing from half-made bonds and by driving them. A second search with a learned potential proposed further paths. DFT followed the likeliest paths of the likeliest sorts, going by their tops and by how firmly their products are held. A product is its own path's, and a lower one may lie at another site. A saddle has a negative curvature in DFT, and was followed down on both sides. No barrier was searched for between the gas, the bound state and a path's own start. A lower path, or another reaction altogether, may exist.", "warnings": "The optimiser's points go through the program's interface for dynamics, which can warn of a trajectory's energy whenever the search jumps to an unrelated structure. A real change of electronic state at a given structure shows against its single point, and is then listed as a doubt.", "states": "All of these are r²SCAN+rVV10's, unless a key names another method. An atom's number is its place in the cell, and a bonded neighbour is any atom within about 1.3 times the sum of the covalent radii, which at a saddle can be a mere contact. Energies count from the surface before the step, with any arriving gas far away. An imaginary wavenumber is from DFT's curvature along a direction that the optimiser's model gave, so its size is a lower limit. A slab's gap and edges are those of the whole thin slab at its k-points, surface states and underside included, so they aren't the material's own. Where a molecule has no bound empty level, its LUMO is a state of its box. The dipole is the whole cell's, and is positive where its positive end is on top. Positions are those of the molecule and the atoms that hold it, with the vacuum along +z."}, "known_errors": ["This method's transition states missed our check against measurements: r²SCAN+rVV10 put 18 of 19, mostly of small molecules on silicon and metals, lower against the gas than experiments do, and was off by 0.38 eV on average (76% of their mean size, or 3.7 decades in a rate at 250 °C), and rev-vdW-DF2 by 0.30 eV (59%). A second check judged r²SCAN+rVV10's mean errors by pass marks that we fixed beforehand. Its measurements are mostly of small molecules, and its desorptions mostly of weakly bound ones, near 200 K. The 55 free-energy barriers to desorption from metals were 22% off, mostly too high, which passes, but is no better than guessing one value for all (rev-vdW-DF2 was 30% off, mostly too low, and misses). Without Au and Ag r²SCAN+rVV10's error is 32%, which would miss. The 31 on bare oxides and graphite were 18% off, which passes (rev-vdW-DF2 was 29% off, and misses). The 20 prefactors of desorption were 1.5 decades off, mostly too high, which only just passes, but is no better than guessing one value for all. The 16 free-energy barriers to a first reaction on metals were 26% off, mostly too low, which misses (rev-vdW-DF2 was 26% off, mostly too low, and misses). The 14 free-energy barriers to a layer's decomposition on metals were 51% off, mostly too high, which misses, and is no better than guessing one value for all (rev-vdW-DF2 was 50% off, and misses). The worst was four times too high, in a perfect layer that left its fragments no free site, and 3 more layers gave no value. The 10 chances that a precursor reacts at a collision were 4.2 decades off, too high in 8, which misses, and is no better than guessing one value for all (rev-vdW-DF2 was 4.0 decades off, too high in 8, and misses). About half of those references are our estimates from the dose that saturates a face, whereas the calculation is for its best site. The 12 chances that H₂ or CH₄ reacts at a collision with a metal were 1.6 decades off, too high in 12, which passes (rev-vdW-DF2 was 1.0 decades off, too high in 10, and passes). The 43 full layers' densities were 27% off, which misses. On metals the outcome was right for 42 of 43 molecules that react on heating, and 18 of 27 that leave whole, which misses. Another 5 of its slowest cases hadn't ended. No rate was checked for a precursor of Mo, Ru or Hf, on a native oxide, or for any precursor on a layer.", "In r²SCAN+rVV10, 39 bound states moved by 0.02 eV on average (1% of the binding), and by 0.2 eV at most. The tops of 34 fastest reactions moved by 0.11 eV (11% of the barrier): four were lower by 0.1 to 0.5 eV, and three were higher, the worst by 0.8 and 1.2 eV. Once a slower reaction's top fell by 0.5 eV, which made it the fastest. Both searches share their potentials and their rules for sites, so they can miss the same path.", "Outside the rates, energies are electronic ones, extrapolated to no smearing, with no zero-point, thermal or entropy terms and no spin–orbit coupling. They hold for this slab and coverage, and the slab's size wasn't varied for this case.", "The face is one ideal slab, without steps, defects or impurities other than any that its description names, and it carries one such molecule in each cell.", "These are calculated steps on ideal slabs, and no forecast of whether or where a film grows, even where the methods agree. A rule that we built on such steps called 22 of 50 published cases of selective deposition rightly (44%), where always saying “no selectivity” gets 25.", "The fluorinated Si₃N₄ slab isn't in its lowest form. The values here count from the slab as it was prepared, unless they say otherwise."], "doubts": ["This is one patch of 1.2 nm² of one glass, whose sites differ from each other and from other patches'. Its top has tetrahedra that share an edge, which may be unusually reactive."], "binding": {"value": {"quantity": "adsorption energy, which is negative where it binds. With its sign turned it's the barrier to desorption, if none lies in the way of adsorption", "eV": {"r²SCAN+rVV10": -0.63, "HSE06-D3(BJ)": -0.4, "optB88-vdW": -0.48, "rev-vdW-DF2": -0.32, "r²SCAN+rVV10 in VASP": -0.61}, "agreement": "The slab's 4 methods with dispersion agree on the sign, and span 0.31 eV, or 49% of r²SCAN+rVV10's value."}, "relaxed_poses_above_the_lowest_in_r²SCAN+rVV10_eV": "0.00 (it reacted), 0.35, 0.39, 0.46, 0.46, 1.31 (it reacted). These are the relaxations' own energies, before any search for a lower magnetic state.", "held_by": "1 bond between its F and the face's Si, 1 bond between its Mo and the face's N and 1 hydrogen bond between its F and the face's H", "shortest_distances_Å": {"its F to the face's Si": 1.85, "its Mo to the face's N": 2.26, "its F to the face's H": 1.98}, "its_most_stretched_bond": "Mo–F, by 17%", "states": {"the surface alone": {"bonded_neighbours_Å": {"Si69": "N72 1.73, N50 1.73, N70 1.74, N57 1.78, Si59 2.40", "N70": "Si69 1.74, Si71 1.77, Si60 1.79"}, "bader_charges_e": {"Si69": 3.18, "N70": -2.38}, "gap_eV": {"r²SCAN+rVV10": 4.07, "HSE06-D3(BJ)": 4.98}, "band_edges_from_the_vacuum_eV": {"r²SCAN+rVV10": {"highest_filled": -6.24, "lowest_empty": -2.17}, "HSE06-D3(BJ)": {"highest_filled": -6.92, "lowest_empty": -1.94}}, "dipole_e_Å": -0.63}, "the free molecule": {"bonded_neighbours_Å": {"Mo96": "F101 1.83, F102 1.83, F98 1.83, F100 1.83, F99 1.83, F97 1.83", "F99": "Mo96 1.83"}, "bader_charges_e": {"Mo96": 3.25, "F99": -0.54}, "homo_lumo_gap_eV": {"r²SCAN+rVV10": 4.87, "HSE06-D3(BJ)": 6.23}}, "the bound molecule": {"bonded_neighbours_Å": {"Si69": "N72 1.72, N57 1.79, N50 1.84, N70 1.85, F99 1.85, Si59 2.46", "N70": "Si71 1.84, Si69 1.85, Si60 1.90, Mo96 2.26", "Mo96": "F101 1.82, F102 1.83, F97 1.83, F98 1.85, F100 1.88, F99 2.14, N70 2.26", "F99": "Si69 1.85, Mo96 2.14"}, "bader_charges_e": {"Si69": 3.21, "N70": -2.12, "Mo96": 3.08, "F99": -0.78, "sum over the atoms from the gas": -0.44}, "gap_eV": {"r²SCAN+rVV10": 0.57, "HSE06-D3(BJ)": 1.36}, "dipole_e_Å": -0.93}}, "vibrations": {"method": "r²SCAN+rVV10, harmonic, with imaginary wavenumbers written as negative", "moving_atoms": "HF6MoNSi", "zero_point_energy_less_the_reactants_eV": 0.05, "wavenumbers_per_cm": [3460, 1069, 787, 731, 706, 696, 666, 646, 610, 577, 568, 561, 496, 477, 417, 385, 355, 341, 325, 319, 300, 271, 201, 179, 164, 131, 115, 82, 60, 51]}, "positions_Å": "N50 1.02 9.71 11.78; N57 3.02 7.97 12.14; Si59 -0.09 8.58 12.47; Si60 4.41 10.70 12.23; Si69 2.19 9.22 13.12; N70 2.92 10.89 13.41; Si71 1.80 12.33 13.16; N72 0.78 8.68 13.95; Mo96 3.57 10.79 15.57; F97 4.13 9.49 16.74; F98 3.99 12.51 15.03; F99 3.27 8.92 14.58; F100 5.30 10.53 14.91; F101 1.79 10.48 15.82; F102 3.42 11.74 17.13"}, "reactions": [{"sort": "scission of its Mo–F bond", "equation": "MoF₆ → MoF₅* + F*, opening one of the face's Si–N bonds", "reacting_bonds": {"where_the_path's_search_began": "with the molecule's Mo brought to an NH bonded to two Si, and its F to a Si atom bonded to four N and one Si, across the bond between those", "bonds_to_form": ["Mo96–N72", "F99–Si69"], "bonds_to_break": ["Mo96–F99", "N72–Si69"]}, "outcome": "No barrier was found along this path. DFT followed it downhill to the reacted state. It starts 0.28 eV below the reactants apart, with the gas's nearest atom 1.7 Å from one of the surface's. That took a rough scan of the bonds' lengths out of a shallow minimum, which rose by no more than 0.01 eV.", "doubts": ["Some of these results are doubtful; see the notes after them."], "values": [{"quantity": "reaction energy with all the products on the surface, from the reactants apart", "eV": {"r²SCAN+rVV10": -1.17, "HSE06-D3(BJ)": -1.17, "optB88-vdW": -1.14, "rev-vdW-DF2": -0.93, "r²SCAN+rVV10 in VASP": -1.16}, "agreement": "The slab's 4 methods with dispersion agree on the sign, and span 0.24 eV, or 21% of r²SCAN+rVV10's value."}], "states": [{"state": "the path's start", "is": "a minimum", "energy_eV": -0.28, "lengths_Å": {"Mo96–N72": 2.09, "F99–Si69": 1.73, "Mo96–F99": 2.37, "N72–Si69": 1.97}, "bonded_neighbours_Å": {"Si69": "F99 1.73, N50 1.80, N57 1.80, N70 1.81, N72 1.97", "N72": "H90 1.02, Si59 1.78, Si69 1.97, Mo96 2.09", "Mo96": "F97 1.82, F101 1.83, F102 1.84, F98 1.85, F100 1.86, F99 2.37, N72 2.09", "F99": "Si69 1.73, Mo96 2.37"}, "bader_charges_e": {"Si69": 3.21, "N72": -1.71, "Mo96": 3.08, "F99": -0.82, "sum over the atoms from the gas": -0.46}, "gap_eV": {"r²SCAN+rVV10": 0.39, "HSE06-D3(BJ)": 1.23}, "dipole_e_Å": -0.92}, {"state": "the path's end", "is": "a minimum", "energy_eV": -1.17, "lengths_Å": {"Mo96–N72": 1.94, "F99–Si69": 1.58, "Mo96–F99": 3.39, "N72–Si69": 3.23}, "bonded_neighbours_Å": {"Si69": "F99 1.58, N50 1.72, N70 1.75, N57 1.77", "N72": "H90 1.02, Si59 1.77, Mo96 1.94", "Mo96": "F97 1.83, F101 1.84, F100 1.85, F102 1.86, F98 1.88, N72 1.94", "F99": "Si69 1.58"}, "bader_charges_e": {"Si69": 3.24, "N72": -1.48, "Mo96": 3.07, "F99": -0.87, "sum over the atoms from the gas": -0.68}, "gap_eV": {"r²SCAN+rVV10": 1.31, "HSE06-D3(BJ)": 2.24}, "dipole_e_Å": -1.31}], "positions_Å": {"the path's end": "N50 0.85 9.68 12.16; N57 3.04 8.04 12.09; Si59 -0.26 8.46 12.62; Si69 2.31 9.37 13.00; N70 3.00 10.95 13.30; N72 -0.31 8.05 14.34; H90 -0.10 7.07 14.53; Mo96 -0.87 9.10 15.87; F97 0.77 9.37 16.64; F98 -2.61 9.38 15.24; F99 2.19 8.74 14.45; F100 -0.49 10.57 14.81; F101 -1.09 7.41 16.57; F102 -1.57 9.70 17.48"}, "notes_on_the_results": {"doubts": ["Its path starts from a shallow minimum 0.35 eV above the bound molecule in r²SCAN+rVV10, so a molecule that has settled needs at least that much."]}}, {"sort": "exchange of its F with the face's N–H", "equation": "N–H* + MoF₆ → N–MoF₅* + HF", "reacting_bonds": {"where_the_path's_search_began": "at an NH bonded to two Si, with that group's own hydrogen, from a start that also touches an NH bonded to two Si", "bonds_to_form": ["H90–F98", "Mo96–N72"], "bonds_to_break": ["N72–H90"], "pairs_that_the_search_drew_together": ["Mo96–N65"], "bonds_free_to_break_or_stay": ["Mo96–F98"]}, "outcome": "One saddle was found on the path.", "values": [{"quantity": "barrier, from the bound molecule to the highest saddle", "eV": {"r²SCAN+rVV10": 1.04, "HSE06-D3(BJ)": 0.86, "optB88-vdW": 0.97, "rev-vdW-DF2": 0.92, "r²SCAN+rVV10 in VASP": 1.02}, "agreement": "The slab's 4 methods with dispersion span 0.18 eV, or 17% of r²SCAN+rVV10's value."}, {"quantity": "energy of the highest saddle, from the reactants apart", "eV": {"r²SCAN+rVV10": 0.41, "HSE06-D3(BJ)": 0.46, "optB88-vdW": 0.5, "rev-vdW-DF2": 0.61, "r²SCAN+rVV10 in VASP": 0.41}, "agreement": "The slab's 4 methods with dispersion agree on the sign, and span 0.20 eV, or 49% of r²SCAN+rVV10's value."}, {"quantity": "reaction energy with all the products on the surface, from the reactants apart", "eV": {"r²SCAN+rVV10": -0.39, "HSE06-D3(BJ)": -0.61, "optB88-vdW": -0.43, "rev-vdW-DF2": -0.29, "r²SCAN+rVV10 in VASP": -0.4}, "agreement": "The slab's 4 methods with dispersion agree on the sign, and span 0.32 eV, or 82% of r²SCAN+rVV10's value."}, {"quantity": "reaction energy with the by-product in the gas, from the reactants apart", "eV": {"r²SCAN+rVV10": 0.04, "HSE06-D3(BJ)": -0.22, "optB88-vdW": -0.03, "rev-vdW-DF2": 0.08, "r²SCAN+rVV10 in VASP": 0.03}, "agreement": "The slab's 4 methods with dispersion disagree on the sign, and span 0.30 eV, about a value near zero."}, {"quantity": "desorption energy of the by-product, which includes the surface's relaxation afterwards, with no barrier searched for", "eV": {"r²SCAN+rVV10": 0.43, "HSE06-D3(BJ)": 0.4, "optB88-vdW": 0.41, "rev-vdW-DF2": 0.37, "r²SCAN+rVV10 in VASP": 0.43}, "agreement": "The slab's 4 methods with dispersion agree on the sign, and span 0.06 eV, or 14% of r²SCAN+rVV10's value."}], "states": [{"state": "the saddle", "is": "a saddle", "energy_eV": 0.41, "lengths_Å": {"H90–F98": 1.1, "Mo96–N72": 2.08, "N72–H90": 1.33, "Mo96–N65": 4.7, "Mo96–F98": 2.27}, "angles_deg": {"N72–H90–F98": 141, "Mo96–F98–H90": 75, "H90–N72–Mo96": 79, "F98–Mo96–N72": 63}, "imaginary_wavenumber_per_cm": 419, "bonded_neighbours_Å": {"N65": "H89 1.01, Si64 1.69, Si47 1.71", "N72": "H90 1.33, Si69 1.77, Si59 1.78, Mo96 2.08", "H90": "F98 1.10, N72 1.33", "Mo96": "F97 1.83, F99 1.83, F101 1.84, F102 1.87, F100 1.87, F98 2.27, N72 2.08", "F98": "H90 1.10, Mo96 2.27"}, "bader_charges_e": {"N65": -2.02, "N72": -1.96, "H90": 0.63, "Mo96": 3.09, "F98": -0.69}, "gap_eV": {"r²SCAN+rVV10": 1.1, "HSE06-D3(BJ)": 2.01}, "dipole_e_Å": -1.26}, {"state": "the path's end", "is": "a minimum", "energy_eV": -0.39, "lengths_Å": {"H90–F98": 0.94, "Mo96–N72": 1.88, "N72–H90": 3.21, "Mo96–N65": 4.72, "Mo96–F98": 3.93}, "bonded_neighbours_Å": {"N65": "H89 1.01, Si64 1.68, Si47 1.71", "N72": "Si69 1.79, Si59 1.79, Mo96 1.88", "H90": "F98 0.94", "Mo96": "F101 1.84, F102 1.84, F97 1.85, F100 1.88, F99 1.90, N72 1.88", "F98": "H90 0.94"}, "bader_charges_e": {"N65": -2.03, "N72": -1.83, "H90": 0.76, "Mo96": 3.06, "F98": -0.77}, "gap_eV": {"r²SCAN+rVV10": 1.28, "HSE06-D3(BJ)": 2.16}, "dipole_e_Å": -1.31}, {"state": "the surface after the step", "is": "a minimum", "lengths_Å": {"Mo96–N72": 1.89, "Mo96–N65": 4.67}, "bonded_neighbours_Å": {"N65": "H89 1.01, Si64 1.69, Si47 1.71", "N72": "Si69 1.77, Si59 1.79, Mo96 1.89", "Mo96": "F101 1.83, F102 1.84, F97 1.86, F100 1.88, F99 1.88, N72 1.89"}, "bader_charges_e": {"N65": -2.03, "N72": -1.87, "Mo96": 3.09}, "gap_eV": {"r²SCAN+rVV10": 1.43, "HSE06-D3(BJ)": 2.3}, "band_edges_from_the_vacuum_eV": {"r²SCAN+rVV10": {"highest_filled": -7.41, "lowest_empty": -5.99}, "HSE06-D3(BJ)": {"highest_filled": -8.11, "lowest_empty": -5.81}}, "dipole_e_Å": -1.38}]}], "rates": {"about": "Rates are by transition-state theory, from each named method's energies on r²SCAN+rVV10's structures, with a value for each temperature. The spread is the range of the methods' logarithms. rev-vdW-DF2 and optB88-vdW are close kin, so their agreement shows little. Gases are ideal, with their translation, rigid rotation, symmetry number and spin. Calculated vibrations are r²SCAN+rVV10's harmonic ones, of the whole molecule and of the surface's light atoms that it engages. A small imaginary one counts as real, and any under 50 cm⁻¹ is raised to that. Estimated vibrations come from a rule of ours, which turns a gas's rigid motions into soft vibrations and is fitted to calculated ones, so their prefactors are only typical ones. On 919 calculated states, most of them outside that fit, it misses the free energy's thermal part by 12% on average (about 13-fold in a rate at 280 °C), and by far more with bulky ligands, so it's shifted to match a like calculated state where there is one. Every site is taken to cover 0.2 nm², to match the calculated one, to ignore its neighbours and to trap each molecule that strikes it while it's empty. Desorption follows from that by detailed balance. “At once” marks a constant over kT/h, about 10¹³ s⁻¹, where this theory fails and no spread is given. A reaction's rate is how fast an unreacted site is converted for good, if that were its only reaction. A product can fall back until its by-product leaves, or until a further step uses it up, which is assumed to take a second. Only the time that a site spends unreacted is counted, so a rate can exceed that step's. A reaction with no barrier, whose product lies below the bound molecule, is taken straight from the gas, with no wait as that molecule, so its rate is an upper limit. The rate includes the wait for a molecule, so it can't exceed the collisions, and methods that all reach that limit may still differ on the barrier. Tunnelling, other conformers and a weakly bound molecule's free gliding are left out, so the spread isn't the whole error. These are single steps on an ideal face, and not rates of growth.", "celsius": [150, 250, 350, 450], "gas_pressure_Pa": 10, "log10_collisions_with_a_site_per_second": [4.2, 4.2, 4.2, 4.1], "the_whole_molecule": {"vibrations": "calculated", "entropy_of_adsorption_J_per_mol_K_at_250_C_and_1_bar": -186, "desorption": {"log10_prefactor_per_second_at_250_C": 17.7, "arrhenius_activation_energy_eV_at_250_C": {"r²SCAN+rVV10": 0.52}, "log10_rate_constant_per_second": {"r²SCAN+rVV10": [11.5, 12.7, "at once", "at once"], "rev-vdW-DF2": ["at once", "at once", "at once", "at once"], "optB88-vdW": ["at once", "at once", "at once", "at once"], "HSE06-D3(BJ)": ["at once", "at once", "at once", "at once"]}}, "log10_share_of_sites_taken_if_it_did_not_react": {"r²SCAN+rVV10": [-7.3, -8.5, -9.3, -9.9], "rev-vdW-DF2": [-11.0, -11.5, -11.8, -12.1], "optB88-vdW": [-9.1, -10.0, -10.6, -11.0], "HSE06-D3(BJ)": [-9.9, -10.7, -11.1, -11.5], "spread": [3.7, 3.0, 2.5, 2.2]}}, "reactions": [{"equation": "MoF₆ → MoF₅* + F*, opening one of the face's Si–N bonds", "note": "No barrier was found on the path to its product. By r²SCAN+rVV10 at 150 °C its product mostly falls back, so its rate rests on the assumed further step, and would be higher if that is quicker.", "vibrations": "calculated", "log10_rate_of_first_reaching_its_product_per_site_per_second": {"r²SCAN+rVV10": [4.2, 4.2, 4.2, 4.1], "rev-vdW-DF2": [4.2, 4.2, 4.2, 4.1], "optB88-vdW": [4.2, 4.2, 4.2, 4.1], "HSE06-D3(BJ)": [4.2, 4.2, 4.2, 4.1], "spread": [0.0, 0.0, 0.0, 0.0]}, "log10_rate_per_site_per_second_if_it_were_the_only_reaction": {"r²SCAN+rVV10": [0.5, -2.0, -3.7, -4.9], "rev-vdW-DF2": [-2.4, -4.3, -5.6, -6.5], "optB88-vdW": [0.1, -2.3, -3.9, -5.1], "HSE06-D3(BJ)": [0.4, -2.1, -3.7, -4.9], "spread": [2.9, 2.3, 1.9, 1.6]}}, {"equation": "N–H* + MoF₆ → N–MoF₅* + HF", "vibrations": "calculated and estimated", "over_its_transition_state_from_the_bound_molecule": {"log10_prefactor_per_second_at_250_C": 13.5, "arrhenius_activation_energy_eV_at_250_C": {"r²SCAN+rVV10": 0.94, "rev-vdW-DF2": 0.82, "optB88-vdW": 0.87, "HSE06-D3(BJ)": 0.76}, "log10_rate_constant_per_second": {"r²SCAN+rVV10": [2.4, 4.5, 5.9, 7.0], "rev-vdW-DF2": [3.7, 5.6, 6.9, 7.8], "optB88-vdW": [3.1, 5.1, 6.5, 7.4], "HSE06-D3(BJ)": [4.4, 6.2, 7.3, 8.2], "spread": [2.0, 1.7, 1.4, 1.2]}}, "log10_reverse_rate_constant_per_second": {"r²SCAN+rVV10": [3.2, 5.1, 6.4, 7.3], "rev-vdW-DF2": [2.0, 4.2, 5.6, 6.7], "optB88-vdW": [1.6, 3.8, 5.3, 6.4], "HSE06-D3(BJ)": [-0.1, 2.4, 4.2, 5.4], "spread": [3.3, 2.7, 2.2, 1.9]}, "desorption_of_its_by_product": {"log10_prefactor_per_second_at_250_C": 16.1, "arrhenius_activation_energy_eV_at_250_C": {"r²SCAN+rVV10": 0.38, "rev-vdW-DF2": 0.33, "optB88-vdW": 0.36, "HSE06-D3(BJ)": 0.35}, "log10_rate_constant_per_second": {"r²SCAN+rVV10": [11.6, 12.5, 13.0, "at once"], "rev-vdW-DF2": [12.2, 13.0, "at once", "at once"], "optB88-vdW": [11.8, 12.7, "at once", "at once"], "HSE06-D3(BJ)": [11.9, 12.8, "at once", "at once"], "spread": [0.6, 0.5, null, null]}}, "log10_chance_that_a_colliding_molecule_reacts_before_it_leaves": {"r²SCAN+rVV10": [-9.2, -8.2, -7.6, -7.1], "rev-vdW-DF2": [-11.5, -10.1, -9.2, -8.4], "optB88-vdW": [-10.2, -9.1, -8.3, -7.7], "HSE06-D3(BJ)": [-9.8, -8.7, -8.0, -7.4], "spread": [2.3, 1.9, 1.6, 1.3]}, "log10_rate_per_site_per_second_if_it_were_the_only_reaction": {"r²SCAN+rVV10": [-4.9, -4.0, -3.4, -2.9], "rev-vdW-DF2": [-7.3, -5.9, -5.0, -4.3], "optB88-vdW": [-5.9, -4.9, -4.1, -3.5], "HSE06-D3(BJ)": [-5.5, -4.5, -3.8, -3.3], "spread": [2.4, 1.9, 1.6, 1.4]}}]}, "run_times": ["relaxations with a learned potential, and not DFT, 2 runs (102 atoms): 2 to 40 s each on one shared H100.", "anneals by molecular dynamics, and relaxations with a learned potential, and not DFT, 3 runs (100 to 102 atoms): 38 to 57 s each on one shared H100.", "search for poses with the learned potential PET-MAD-S 1.6.0 and D3 (102 atoms): 1,609 s on 16 vCPUs (AMD EPYC).", "r²SCAN+rVV10 relaxation in our DFT code, with the learned potential PET-MAD choosing the steps, 11 runs (95 to 102 atoms): 34 to 783 s each on 16 vCPUs (AMD EPYC, Intel Xeon).", "r²SCAN+rVV10 single point in our DFT code, with a search for lower electronic states, 11 runs (95 to 102 atoms): 36 to 226 s each on 16 vCPUs (AMD EPYC, Intel Xeon).", "r²SCAN+rVV10 relaxation of a molecule in our DFT code, with the learned potential PET-MAD choosing the steps, 2 runs (2 to 7 atoms): 32 to 57 s each on 8 vCPUs (AMD EPYC, Intel Xeon).", "r²SCAN+rVV10 single point of a molecule in our DFT code, with a search for lower electronic states, 2 runs (2 to 7 atoms): 19 to 32 s each on 8 vCPUs (AMD EPYC).", "search for the step's paths with the learned potential PET-MAD and D3(BJ), 2 runs (102 atoms): 5,027 to 5,467 s each on 16 vCPUs (AMD EPYC).", "first guesses at the step's saddles with the learned potential PET-MAD and D3(BJ), 2 runs (102 atoms): 473 to 491 s each on 16 vCPUs (AMD EPYC).", "searches for saddles and their ends with a learned potential, and not DFT, 6 runs (102 atoms): 22 to 376 s each on one shared H100.", "checks of the proposed structures with the learned potential PET-MAD and D3(BJ), 2 runs (102 atoms): 376 to 867 s each on 8 vCPUs (Intel Xeon).", "r²SCAN+rVV10 search for saddles and their ends in our DFT code, with the learned potential PET-MAD choosing the steps, 2 runs (102 atoms): 735 to 1,586 s each on 32 vCPUs (AMD EPYC, Intel Xeon).", "rev-vdW-DF2 single point of a molecule in our DFT code, with a search for lower electronic states, 2 runs (2 to 7 atoms): 16 to 26 s each on 8 vCPUs (AMD EPYC, Intel Xeon).", "optB88-vdW single point of a molecule in our DFT code, with a search for lower electronic states, 2 runs (2 to 7 atoms): 19 to 31 s each on 8 vCPUs (AMD EPYC, Intel Xeon).", "HSE06-D3(BJ) single point of a molecule in our DFT code, with a search for lower electronic states (7 atoms): 9 s on one H200.", "rev-vdW-DF2 single point in our DFT code, with a search for lower electronic states, 2 runs (95 to 102 atoms): 29 to 75 s each on 16 vCPUs (AMD EPYC, Intel Xeon).", "optB88-vdW single point in our DFT code, with a search for lower electronic states, 2 runs (95 to 102 atoms): 26 to 35 s each on 16 vCPUs (AMD EPYC).", "HSE06-D3(BJ) single point in our DFT code, with a search for lower electronic states (95 atoms): 12 s on one H200.", "rev-vdW-DF2 single points on 2 structures in our DFT code, with a search for lower electronic states (102 atoms): 274 s on 16 vCPUs (Intel Xeon).", "optB88-vdW single points on 2 structures in our DFT code, with a search for lower electronic states (102 atoms): 88 s on 16 vCPUs (Intel Xeon).", "HSE06-D3(BJ) single points on 2 structures in our DFT code, with a search for lower electronic states (102 atoms): 346 s on 16 vCPUs (Intel Xeon).", "HSE06-D3(BJ) single point of a molecule in our DFT code, with a search for lower electronic states (2 atoms): 32 s on 8 vCPUs (Intel Xeon).", "rev-vdW-DF2 single points on 4 structures in our DFT code, with a search for lower electronic states (102 atoms): 156 s on 16 vCPUs (AMD EPYC).", "optB88-vdW single points on 4 structures in our DFT code, with a search for lower electronic states (102 atoms): 332 s on 16 vCPUs (Intel Xeon).", "HSE06-D3(BJ) single points on 4 structures in our DFT code, with a search for lower electronic states (102 atoms): 1,660 s on 16 vCPUs (Intel Xeon).", "r²SCAN+rVV10 force constants by finite differences in our DFT code, 6 runs (95 to 102 atoms): 89 to 763 s each on 16 vCPUs (AMD EPYC).", "r²SCAN+rVV10 force constants by finite differences in our DFT code (7 atoms): 161 s on 8 vCPUs (AMD EPYC).", "HSE06-D3(BJ) single point in our DFT code, with a search for lower electronic states (102 atoms): 123 s on 16 vCPUs (AMD EPYC)."]}